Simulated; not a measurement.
{"formula": "Ba2CuWO6", "space_group": "C2", "property": "electric field gradients and quadrupole couplings", "method": {"name": "r²SCAN+U (U = 3 eV on Cu and 3 eV on W)", "program": "dft", "known_error": "In our tests on 74 crystals, none a known magnet or with a U, 83 quadrupole couplings lay typically 10% from the measured ones, but small ones can be far off, and in four salts with nearly degenerate d orbitals Fe's Mössbauer splittings were mostly 1.6 to 3 times too large."}, "notes": ["The gradients are for atoms at rest. Vzz is the tensor's principal value of largest size. A coupling is the size of eQVzz/h, for the isotope's tabulated quadrupole moment Q (Stone, IAEA, INDC(NDS)-0833, 2021). A site's number counts its element's sites in the structure's order.", "Spin–orbit coupling is left out, which can move the gradients at and beside W. In our tests it moved some heavy elements' by next to nothing, and Bi's in Bi₂Se₃ by over half.", "We haven't compared a gradient at W1 and W2 with measurement, so the known error doesn't cover it.", "The gradients are those of the magnetic state, whose order, uneven filling of the orbitals or slight distortion can give a site a gradient or an asymmetry that the structure's symmetry forbids. Where it makes a site's atoms differ, the largest is given. An NQR line leaves out the hyperfine field of that order, which would split it.", "The remaining notes are on the crystal's structure and ground state.", "In our tests on ten oxides and oxychlorides of divalent Cu, the gap in r²SCAN with a U missed measured ones by 0.4 eV on average, and was from 1.0 too narrow to 0.4 too wide.", "r²SCAN+U can choose the wrong magnetic order, or give one to a crystal that really has none.", "With a U, an order of the d orbitals can distort a crystal far more than it really does."], "caution": "The crystal's structure or ground state is in some doubt; see the notes after the results.", "structure": {"cell": {"a": 9.976, "b": 5.866, "c": 10.122, "beta": 109.19}, "sites": [["Ba", "4c", 0.1242, 0, 0.3786], ["Ba", "4c", 0.2131, 0.5327, 0.1488], ["Cu", "4c", 0.0997, 0.5375, 0.7836], ["W", "2a", 0, 0.0501, 0], ["W", "2b", 0, 0.4861, 0.5], ["O", "4c", 0.0435, 0.8297, 0.885], ["O", "4c", 0.0551, 0.2927, 0.8953], ["O", "4c", 0.0961, 0.5037, 0.3624], ["O", "4c", 0.1204, 0.7226, 0.6194], ["O", "4c", 0.1289, 0.2613, 0.5985], ["O", "4c", 0.1935, 0.0473, 0.1253]], "relaxed_in": "r²SCAN+U (U = 3 eV on Cu and 3 eV on W)", "starting_structure": "a calculated one from the Alexandria database"}, "values": {"sites": {"Ba1": {"Vzz_1e21_V_per_m2": 6.04, "asymmetry": 0.72, "isotope": "137Ba", "quadrupole_coupling_size_MHz": 34.5, "highest_NQR_line_MHz": 18.7}, "Ba2": {"Vzz_1e21_V_per_m2": 4.54, "asymmetry": 0.34, "isotope": "137Ba", "quadrupole_coupling_size_MHz": 25.9, "highest_NQR_line_MHz": 13.2}, "Cu": {"Vzz_1e21_V_per_m2": -19.2, "asymmetry": 0.05, "Vzz_axis": "towards a neighbouring O", "isotope": "63Cu", "quadrupole_coupling_size_MHz": 102, "highest_NQR_line_MHz": 51.0}, "W1": {"Vzz_1e21_V_per_m2": 6.27, "asymmetry": 0.19}, "W2": {"Vzz_1e21_V_per_m2": 5.52, "asymmetry": 0.03}, "O1": {"Vzz_1e21_V_per_m2": 2.49, "asymmetry": 0.29, "isotope": "17O", "quadrupole_coupling_size_MHz": 1.54, "highest_NQR_line_MHz": 0.454}, "O2": {"Vzz_1e21_V_per_m2": 5.38, "asymmetry": 0.1, "isotope": "17O", "quadrupole_coupling_size_MHz": 3.33, "highest_NQR_line_MHz": 0.997}, "O3": {"Vzz_1e21_V_per_m2": 3.95, "asymmetry": 0.46, "isotope": "17O", "quadrupole_coupling_size_MHz": 2.45, "highest_NQR_line_MHz": 0.708}, "O4": {"Vzz_1e21_V_per_m2": 3.96, "asymmetry": 0.48, "isotope": "17O", "quadrupole_coupling_size_MHz": 2.45, "highest_NQR_line_MHz": 0.707}, "O5": {"Vzz_1e21_V_per_m2": 1.38, "asymmetry": 0.32, "isotope": "17O", "quadrupole_coupling_size_MHz": 0.856, "highest_NQR_line_MHz": 0.252}, "O6": {"Vzz_1e21_V_per_m2": 5.55, "asymmetry": 0.18, "isotope": "17O", "quadrupole_coupling_size_MHz": 3.43, "highest_NQR_line_MHz": 1.02}}}, "ground_state": {"method": "r²SCAN+U", "program": "dft", "energy_above_hull_meV_per_atom": 28, "magnetic_order": "antiferromagnetic"}, "notes_on_the_results": {"notes": ["Among the atoms of Cu, Vzz lies along 2 different directions.", "By Löwdin's projections, Cu's d orbitals hold 9.29 electrons, and dxy + dx²−y² − (dxz + dyz)/2 − dz² is −0.63, with z along the axis of Vzz. These counts move charge from anions to cations, so they compare only between sites with like neighbours, and to about 0.03 electron. A positive imbalance makes Vzz more positive, but uneven p orbitals, which aren't counted, often outweigh it.", "The remaining notes are on the crystal's structure and ground state.", "The crystal's relaxation began in space group R-3m with 20 atoms in the primitive cell, and didn't keep that symmetry.", "Another structure of this formula, one from the Materials Project in space group I4/mmm, lies 22 meV per atom below the crystal.", "The electrons with a U may settle in several states, and this is the lowest that a search found in this cell."]}, "run_times": {"this_property": ["r²SCAN+U single point with electric field gradients (40 atoms, 98 k-points, spin-polarised): 3.5 min on 16 vCPUs (Intel Xeon).", "r²SCAN+U single point (40 atoms, 98 k-points, spin-polarised): 2.4 min on 16 vCPUs (AMD EPYC).", "Together these used 95 vCPU-minutes."]}}